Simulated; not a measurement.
{"series": "Substitutes for Si, and its vacancy, at the perfect screw dislocation (glide set) in Si", "what_changes": "the defect", "about": "These values are gathered from the members' own records, and the series may have further members that aren't given here. A pair of members is compared in the methods that have both. The methods disagree on it if two put it in opposite orders, each by more than any stated margin, and it's otherwise too close to tell if one is within that margin. Signs are counted likewise. A percentage is null where the mean size is within the margin. Agreement between methods doesn't show that they're right.", "quantities": [{"quantity": "the binding energy at the best place found, with the Fermi level at mid-gap unless a note says otherwise, in eV (positive for attraction)", "methods_and_checks": ["Plane-wave PAW DFT, on periodic arrays of dislocations 1 to 4 nm apart. r²SCAN relaxed the structures, and the other methods are single points. This kind of calculation missed its small check against measurements. In Si, r²SCAN binds neutral O 44% and neutral B 90% more strongly than measured, and neutral Au 53% more weakly, though measurements average over sites. A weaker check of sites, mostly against images of nitride alloys, passed with 9 of 10: in eight cases in GaN, AlN and diamond (four from one experiment) r²SCAN puts the solute on the observed side of the core, as its size alone would, and in GaN it picks the dislocation that gathers more Al, but not the one that gathers more Mg. Binding energies in other hosts, and the charge levels, are unchecked."], "members": [{"member": "vacancy", "note": "Its record lists doubts.", "r²SCAN": 2.45, "HSE06": 2.6, "dielectric-dependent r²SCAN hybrid": 2.57}, {"member": "Be", "note": "Its charge is −1 at the core and −2 in the perfect crystal.", "r²SCAN": 0.47, "HSE06": 0.47, "dielectric-dependent r²SCAN hybrid": 0.48}, {"member": "B", "note": "Its charge is −1 at the core and −1 in the perfect crystal.", "r²SCAN": 0.07, "HSE06": 0.07, "dielectric-dependent r²SCAN hybrid": 0.07}, {"member": "C", "r²SCAN": 0.28, "HSE06": 0.29, "dielectric-dependent r²SCAN hybrid": 0.29}, {"member": "N", "note": "Its record lists doubts.", "r²SCAN": 1.54, "HSE06": 1.59, "dielectric-dependent r²SCAN hybrid": 1.59}, {"member": "O", "r²SCAN": 2.29, "HSE06": 2.42, "dielectric-dependent r²SCAN hybrid": 2.39}, {"member": "Mg", "note": "Its charge is 0 at the core and −1 in the perfect crystal.", "r²SCAN": 1.29, "HSE06": 1.38, "dielectric-dependent r²SCAN hybrid": 1.3}, {"member": "Al", "note": "Its charge is −1 at the core and −1 in the perfect crystal.", "r²SCAN": 0.36, "HSE06": 0.36, "dielectric-dependent r²SCAN hybrid": 0.36}, {"member": "S", "note": "Its charge is 0 at the core and +1 in the perfect crystal. Its record lists doubts.", "r²SCAN": 1.36, "HSE06": 1.38, "dielectric-dependent r²SCAN hybrid": 1.4}, {"member": "Ti", "r²SCAN": 1.32, "HSE06": 1.33, "dielectric-dependent r²SCAN hybrid": 1.29}, {"member": "V", "note": "Its charge is −1 at the core and −1 in the perfect crystal.", "r²SCAN": 0.94, "HSE06": 1.01, "dielectric-dependent r²SCAN hybrid": 0.94}, {"member": "Cr", "note": "Its charge is −1 at the core and 0 in the perfect crystal.", "r²SCAN": 1.02, "HSE06": 1.2, "dielectric-dependent r²SCAN hybrid": 1.11}, {"member": "Mn", "r²SCAN": 1.38, "HSE06": 1.53, "dielectric-dependent r²SCAN hybrid": 1.46}, {"member": "Fe", "note": "Its charge is 0 at the core and −1 in the perfect crystal.", "r²SCAN": 1.35, "HSE06": 1.29, "dielectric-dependent r²SCAN hybrid": 1.26}, {"member": "Co", "note": "Its charge is 0 at the core and −1 in the perfect crystal.", "r²SCAN": 1.16, "HSE06": 1.42, "dielectric-dependent r²SCAN hybrid": 1.27}, {"member": "Ni", "note": "Its charge is 0 at the core and −1 in the perfect crystal.", "r²SCAN": 1.52, "HSE06": 1.72, "dielectric-dependent r²SCAN hybrid": 1.55}, {"member": "Cu", "note": "Its charge is 0 at the core and −1 in the perfect crystal.", "r²SCAN": 1.4, "HSE06": 1.6, "dielectric-dependent r²SCAN hybrid": 1.48}, {"member": "Zn", "note": "Its charge is 0 at the core and −1 in the perfect crystal.", "r²SCAN": 0.87, "HSE06": 0.94, "dielectric-dependent r²SCAN hybrid": 0.88}, {"member": "Ga", "note": "Its charge is −1 at the core and −1 in the perfect crystal.", "r²SCAN": 0.24, "HSE06": 0.27, "dielectric-dependent r²SCAN hybrid": 0.25}, {"member": "Ge", "r²SCAN": 0.06, "HSE06": 0.06, "dielectric-dependent r²SCAN hybrid": 0.06}, {"member": "As", "note": "Its charge is +1 at the core and +1 in the perfect crystal.", "r²SCAN": 0.09, "HSE06": 0.08, "dielectric-dependent r²SCAN hybrid": 0.09}, {"member": "Se", "note": "Its charge is +1 at the core and +1 in the perfect crystal. Its record lists doubts.", "r²SCAN": 0.99, "HSE06": 1.04, "dielectric-dependent r²SCAN hybrid": 1.08}, {"member": "Zr", "r²SCAN": 1.89, "HSE06": 1.96, "dielectric-dependent r²SCAN hybrid": 1.92}, {"member": "Nb", "r²SCAN": 1.72, "HSE06": 1.76, "dielectric-dependent r²SCAN hybrid": 1.7}, {"member": "Mo", "r²SCAN": 1.03, "HSE06": 1.21, "dielectric-dependent r²SCAN hybrid": 1.05}, {"member": "Ru", "r²SCAN": 0.16, "HSE06": 0.31, "dielectric-dependent r²SCAN hybrid": 0.18}, {"member": "Rh", "note": "Its charge is −1 at the core and +1 in the perfect crystal.", "r²SCAN": 1.02, "HSE06": 1.19, "dielectric-dependent r²SCAN hybrid": 1.13}, {"member": "Pd", "r²SCAN": 1.71, "HSE06": 1.88, "dielectric-dependent r²SCAN hybrid": 1.8}, {"member": "Ag", "r²SCAN": 1.62, "HSE06": 1.71, "dielectric-dependent r²SCAN hybrid": 1.64}, {"member": "Cd", "note": "Its charge is 0 at the core and −1 in the perfect crystal.", "r²SCAN": 1.3, "HSE06": 1.32, "dielectric-dependent r²SCAN hybrid": 1.29}, {"member": "In", "note": "Its charge is −1 at the core and −1 in the perfect crystal.", "r²SCAN": 0.54, "HSE06": 0.54, "dielectric-dependent r²SCAN hybrid": 0.53}, {"member": "Sn", "r²SCAN": 0.31, "HSE06": 0.3, "dielectric-dependent r²SCAN hybrid": 0.31}, {"member": "Sb", "note": "Its charge is +1 at the core and +1 in the perfect crystal.", "r²SCAN": 0.28, "HSE06": 0.26, "dielectric-dependent r²SCAN hybrid": 0.27}, {"member": "Te", "note": "Its charge is +1 at the core and +2 in the perfect crystal.", "r²SCAN": 0.91, "HSE06": 0.79, "dielectric-dependent r²SCAN hybrid": 0.91}, {"member": "Hf", "r²SCAN": 1.69, "HSE06": 1.72, "dielectric-dependent r²SCAN hybrid": 1.66}, {"member": "Ta", "r²SCAN": 1.58, "HSE06": 1.62, "dielectric-dependent r²SCAN hybrid": 1.55}, {"member": "W", "r²SCAN": 0.97, "HSE06": 1.06, "dielectric-dependent r²SCAN hybrid": 0.91}, {"member": "Re", "note": "Its charge is −1 at the core and −1 in the perfect crystal.", "r²SCAN": 0.86, "HSE06": 1.11, "dielectric-dependent r²SCAN hybrid": 0.91}, {"member": "Ir", "note": "Its charge is −1 at the core and +1 in the perfect crystal.", "r²SCAN": 0.82, "HSE06": 0.98, "dielectric-dependent r²SCAN hybrid": 0.93}, {"member": "Pt", "r²SCAN": 1.51, "HSE06": 1.65, "dielectric-dependent r²SCAN hybrid": 1.58}, {"member": "Au", "r²SCAN": 1.57, "HSE06": 1.69, "dielectric-dependent r²SCAN hybrid": 1.6}, {"member": "Tl", "note": "Its charge is −1 at the core and −1 in the perfect crystal.", "r²SCAN": 0.58, "HSE06": 0.56, "dielectric-dependent r²SCAN hybrid": 0.56}, {"member": "Pb", "r²SCAN": 0.42, "HSE06": 0.4, "dielectric-dependent r²SCAN hybrid": 0.41}, {"member": "Bi", "note": "Its charge is +1 at the core and +1 in the perfect crystal.", "r²SCAN": 0.41, "HSE06": 0.39, "dielectric-dependent r²SCAN hybrid": 0.41}], "agreement": {"margin": 0.03, "all methods": {"on_each_member's_sign": {"agree": 44, "disagree": 0}, "on_each_pair's_order": {"agree": 871, "disagree": 18, "too_close_to_tell": 57}}, "HSE06 against r²SCAN": {"on_each_member's_sign": {"agree": 44, "disagree": 0}, "on_each_pair's_order": {"agree": 877, "disagree": 16, "too_close_to_tell": 53}, "mean_difference": 0.0707, "mean_absolute_difference_as_percent_of_the_mean_size": 8.1, "mean_absolute_difference_in_changes_between_members_as_percent_of_their_mean_size": 14.2}, "dielectric-dependent r²SCAN hybrid against r²SCAN": {"on_each_member's_sign": {"agree": 44, "disagree": 0}, "on_each_pair's_order": {"agree": 889, "disagree": 3, "too_close_to_tell": 54}, "mean_difference": 0.0243, "mean_absolute_difference_as_percent_of_the_mean_size": 3.8, "mean_absolute_difference_in_changes_between_members_as_percent_of_their_mean_size": 7.8}}}]}